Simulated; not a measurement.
{"material": "amorphous Ti₀.₉P₀.₁O₂.₀₅ on GaN", "family": "amorphous insulators on GaN and silicon carbide", "design": {"channel": "GaN", "host": "Ti", "guest": "P", "share": 0.1, "nitrogen": 0}, "what": "one cell of amorphous Ti₀.₉P₀.₁O₂.₀₅", "formula": "Ti31O72P4", "method": "Quenched from the melt with the learned potential PET-MAD, which also gave the vibrations, and relaxed with its cell in r²SCAN (our DFT code). The gap with vibrations is from one snapshot, so its difference from the gap at rest is noisy. A gap is at Γ. It passes over one filled level for every 20 anions, and up to as many empty ones that are spread over fewer than ten atoms. The number of empty levels that are passed over is 0 in r²SCAN, 0 in HSE06, and in dielectric-dependent PBE0 0 at rest and 2 in the snapshot. So those four gaps may not all end on the same level. With no empty level passed over in each, and the same filled ones, the gaps would be 3.52, 4.72, 5.69 and 5.32 eV. Our DFT code is version 0.2.0, and VASP is version 6.6.1, in our patched build r10. PET-MAD gives forces in two ways, as the gradient of its energy and by a quicker direct prediction, which needn't agree with it. This cell was quenched with the gradient, and the glasses in the method's own check against measurements with the direct forces. The optical permittivity is from r²SCAN in VASP.", "check_against_measurements": {"summary": "Barriers for holes were compared with 18 photoemission values from three groups, mostly of simple oxides on GaN. A change of insulator within one group's values was 0.63 eV off, against 1.03 eV for predicting no change, but among the metal oxides alone it was hardly better than predicting no change. Barriers for electrons failed the same check (1.6 eV off, no better than no change), and oxynitrides, the interface's own dipole and the other properties are unchecked.", "properties": {"barrier for holes": {"bar": "missed, with an error in a change of 0.63 eV, where 0.5 was allowed and predicting no change gives 1.03", "least_change_taken_as_resolved": "0.65 eV"}}, "failed": {"barrier for electrons": "an error in a change of 1.63 eV, against a bar of 0.50 and 1.60 for predicting no change"}}, "known_limit": "Against 12 measured cases on GaN and SiC, ten of this method's conduction edges were within about 0.8 eV, as often high as low. MgO's was about 3 eV too low, and that of an oxide of Al and Ti 1.5 eV too high. So a change in the barrier for electrons between insulators was no better than predicting none.", "caveats": ["By our own rule, a cell is partly crystallised if its cations' strongest Bragg peak is over half a perfect crystal's. Glassy ones have 0.15 to 0.4 of it, and some lie between.", "The hybrid's gaps of these glasses can miss those of real films by about 2 eV either way. Silica's is 9.9 eV against a measured 8.9 (Afanas'ev and Stesmans, 2000), and MgO's barriers on GaN are 2.3 eV for holes and 0.1 for electrons, against a measured 1.2 and 2.8 (Supardan and colleagues, 2019)."], "quench_ps": 13.8, "partly_crystallised": false, "density_g_cm3": 2.747, "optical_permittivity_zz": 3.688, "gap_ev": {"r2scan": 3.523, "hse06": 4.718, "dielectric_dependent_pbe0": 5.694, "dielectric_dependent_pbe0_with_vibrations": 5.388}, "cations": {"P": {"anions_around": 4.0, "median_bond_angstrom": 1.538}, "Ti": {"anions_around": 4.742, "median_bond_angstrom": 1.852}}, "largest_force_left_ev_angstrom": 0.049, "structure_from_learned_potential": {"lattice_angstrom": [[11.874, 0.0, 0.0], [0.0, 11.874, 0.0], [0.0, 0.0, 11.874]], "sites_fractional": [["Ti", 0.405, 0.4595, 0.8407], ["P", 0.5033, 0.3514, 0.6263], ["Ti", 0.7952, 0.9178, 0.5706], ["O", 0.8172, 0.2646, 0.4914], ["Ti", 0.1952, 0.0375, 0.1261], ["O", 0.5415, 0.683, 0.2749], ["Ti", 0.9836, 0.6229, 0.1953], ["O", 0.9338, 0.8453, 0.4942], ["O", 0.5264, 0.8003, 0.4995], ["O", 0.6258, 0.7144, 0.0328], ["O", 0.5329, 0.3988, 0.9016], ["Ti", 0.0558, 0.2078, 0.9874], ["O", 0.9885, 0.5459, 0.5158], ["O", 0.9221, 0.1383, 0.9602], ["O", 0.4172, 0.9851, 0.6404], ["O", 0.8394, 0.9613, 0.8266], ["O", 0.1672, 0.9354, 0.4444], ["O", 0.8951, 0.4904, 0.8202], ["P", 0.8575, 0.8312, 0.8166], ["Ti", 0.8936, 0.4427, 0.972], ["P", 0.5481, 0.1249, 0.9847], ["Ti", 0.5253, 0.8699, 0.6355], ["O", 0.2354, 0.1286, 0.4815], ["O", 0.3268, 0.9639, 0.1267], ["Ti", 0.4823, 0.2412, 0.3679], ["O", 0.6568, 0.9379, 0.6353], ["O", 0.0407, 0.0958, 0.3924], ["Ti", 0.8283, 0.5849, 0.4521], ["Ti", 0.2355, 0.3311, 0.4373], ["O", 0.8998, 0.7536, 0.081], ["O", 0.0787, 0.4064, 0.6951], ["O", 0.9763, 0.8063, 0.8659], ["O", 0.9129, 0.6698, 0.3302], ["O", 0.5494, 0.0221, 0.063], ["O", 0.5531, 0.4932, 0.1167], ["O", 0.7762, 0.9559, 0.0484], ["Ti", 0.1406, 0.7567, 0.7819], ["O", 0.4693, 0.2341, 0.6715], ["Ti", 0.767, 0.3189, 0.359], ["Ti", 0.3734, 0.1224, 0.5985], ["O", 0.2898, 0.7352, 0.7834], ["O", 0.8177, 0.5175, 0.615], ["O", 0.4294, 0.443, 0.6869], ["O", 0.2553, 0.3013, 0.5892], ["Ti", 0.0837, 0.8329, 0.524], ["Ti", 0.1077, 0.5682, 0.4185], ["O", 0.2182, 0.1371, 0.0073], ["O", 0.0921, 0.9433, 0.066], ["O", 0.7262, 0.6891, 0.447], ["O", 0.5553, 0.7765, 0.7575], ["Ti", 0.8584, 0.8298, 0.3404], ["O", 0.3857, 0.6889, 0.0737], ["O", 0.679, 0.5604, 0.8067], ["O", 0.625, 0.3781, 0.663], ["O", 0.1652, 0.7471, 0.9445], ["O", 0.7792, 0.4715, 0.3677], ["O", 0.4949, 0.358, 0.4999], ["O", 0.0727, 0.5299, 0.2732], ["O", 0.4619, 0.136, 0.4748], ["O", 0.1034, 0.308, 0.3568], ["Ti", 0.462, 0.001, 0.1948], ["O", 0.732, 0.7994, 0.2301], ["O", 0.0957, 0.7164, 0.1504], ["Ti", 0.7526, 0.4428, 0.7277], ["Ti", 0.6044, 0.3801, 0.0296], ["Ti", 0.7577, 0.8046, 0.0816], ["O", 0.5297, 0.9064, 0.2904], ["O", 0.0295, 0.1996, 0.6191], ["O", 0.7665, 0.7736, 0.8894], ["O", 0.9146, 0.539, 0.0835], ["O", 0.6279, 0.2794, 0.3213], ["O", 0.1242, 0.2281, 0.8483], ["Ti", 0.9851, 0.5191, 0.6813], ["Ti", 0.6116, 0.6819, 0.8599], ["Ti", 0.8752, 0.2044, 0.6174], ["O", 0.0092, 0.3489, 0.0027], ["O", 0.8453, 0.0543, 0.6047], ["O", 0.4682, 0.6133, 0.8813], ["O", 0.1431, 0.7103, 0.4613], ["O", 0.069, 0.1668, 0.1481], ["O", 0.2779, 0.5316, 0.9064], ["O", 0.6557, 0.1188, 0.9112], ["O", 0.7377, 0.9066, 0.4257], ["O", 0.8229, 0.2959, 0.7275], ["O", 0.8458, 0.8046, 0.6923], ["Ti", 0.519, 0.6445, 0.1308], ["Ti", 0.2935, 0.1827, 0.872], ["P", 0.1649, 0.0564, 0.4022], ["Ti", 0.319, 0.6712, 0.9291], ["O", 0.4566, 0.1355, 0.2516], ["O", 0.874, 0.262, 0.2636], ["O", 0.1158, 0.8595, 0.6699], ["O", 0.5577, 0.2316, 0.0581], ["O", 0.9429, 0.909, 0.2657], ["O", 0.3271, 0.3255, 0.8658], ["Ti", 0.6048, 0.7939, 0.367], ["Ti", 0.015, 0.2107, 0.2846], ["O", 0.266, 0.1381, 0.7281], ["O", 0.2147, 0.0623, 0.2841], ["Ti", 0.0488, 0.8022, 0.0358], ["O", 0.2232, 0.4826, 0.4559], ["Ti", 0.1436, 0.2637, 0.6906], ["Ti", 0.7986, 0.0548, 0.9408], ["O", 0.3477, 0.3113, 0.3406], ["O", 0.7542, 0.3835, 0.9961], ["O", 0.4417, 0.1246, 0.9132], ["O", 0.0695, 0.6356, 0.7232]]}, "structure_after_r2scan": {"lattice_angstrom": [[11.612, 0.124, -0.373], [0.124, 12.356, -0.149], [-0.373, -0.149, 11.642]], "sites_fractional": [["Ti", 0.4033, 0.4544, 0.8515], ["P", 0.482, 0.3577, 0.6251], ["Ti", 0.7871, 0.9189, 0.5736], ["O", 0.8167, 0.2713, 0.4863], ["Ti", 0.1978, 0.0359, 0.1218], ["O", 0.5466, 0.6736, 0.2756], ["Ti", 0.992, 0.6338, 0.199], ["O", 0.9241, 0.8445, 0.5022], ["O", 0.5128, 0.7983, 0.4973], ["O", 0.6291, 0.7102, 0.0285], ["O", 0.5515, 0.3999, 0.8915], ["Ti", 0.0646, 0.2108, 0.9851], ["O", 0.9898, 0.5486, 0.515], ["O", 0.9344, 0.135, 0.952], ["O", 0.4217, 0.9895, 0.6444], ["O", 0.8361, 0.9564, 0.8213], ["O", 0.1376, 0.9362, 0.4412], ["O", 0.896, 0.4794, 0.8166], ["P", 0.85, 0.83, 0.8159], ["Ti", 0.9039, 0.4433, 0.9738], ["P", 0.5604, 0.1264, 0.9888], ["Ti", 0.5171, 0.8666, 0.6374], ["O", 0.2532, 0.0944, 0.49], ["O", 0.3318, 0.9638, 0.1056], ["Ti", 0.4775, 0.2328, 0.3587], ["O", 0.6522, 0.9274, 0.6461], ["O", 0.057, 0.1169, 0.3837], ["Ti", 0.8272, 0.5832, 0.4468], ["Ti", 0.2591, 0.3555, 0.4344], ["O", 0.9021, 0.7505, 0.0834], ["O", 0.0817, 0.4051, 0.6866], ["O", 0.9718, 0.8042, 0.8722], ["O", 0.9085, 0.6699, 0.3289], ["O", 0.5671, 0.028, 0.0675], ["O", 0.5567, 0.4909, 0.111], ["O", 0.7943, 0.953, 0.0485], ["Ti", 0.1288, 0.753, 0.7897], ["O", 0.4712, 0.245, 0.6741], ["Ti", 0.7666, 0.3244, 0.3503], ["Ti", 0.3825, 0.1225, 0.5972], ["O", 0.2812, 0.7274, 0.7895], ["O", 0.816, 0.5108, 0.6067], ["O", 0.4051, 0.4392, 0.6937], ["O", 0.2396, 0.2886, 0.5677], ["Ti", 0.0785, 0.8371, 0.5324], ["Ti", 0.1175, 0.5765, 0.4328], ["O", 0.2181, 0.1298, 0.9984], ["O", 0.0887, 0.9442, 0.0664], ["O", 0.7246, 0.6882, 0.446], ["O", 0.5387, 0.7715, 0.7576], ["Ti", 0.8513, 0.8246, 0.3419], ["O", 0.3878, 0.6881, 0.0792], ["O", 0.6808, 0.5644, 0.7987], ["O", 0.6062, 0.3985, 0.6409], ["O", 0.1636, 0.7398, 0.9552], ["O", 0.7773, 0.4722, 0.3577], ["O", 0.4434, 0.3607, 0.4973], ["O", 0.0895, 0.5465, 0.281], ["O", 0.475, 0.1426, 0.4789], ["O", 0.1129, 0.3319, 0.3566], ["Ti", 0.4684, 0.9942, 0.1852], ["O", 0.7245, 0.8009, 0.2231], ["O", 0.1035, 0.7293, 0.1677], ["Ti", 0.7449, 0.4446, 0.718], ["Ti", 0.6143, 0.3786, 0.0299], ["Ti", 0.7593, 0.8076, 0.0765], ["O", 0.5199, 0.8941, 0.2831], ["O", 0.016, 0.1939, 0.6266], ["O", 0.758, 0.7804, 0.8871], ["O", 0.9363, 0.5469, 0.0779], ["O", 0.6194, 0.2873, 0.3205], ["O", 0.13, 0.243, 0.8463], ["Ti", 0.9829, 0.5144, 0.6805], ["Ti", 0.6057, 0.6772, 0.8574], ["Ti", 0.8585, 0.2029, 0.617], ["O", 0.0155, 0.3464, 0.0143], ["O", 0.8245, 0.0588, 0.5973], ["O", 0.4687, 0.6049, 0.8862], ["O", 0.1434, 0.7155, 0.479], ["O", 0.0883, 0.1732, 0.1505], ["O", 0.2752, 0.5276, 0.9108], ["O", 0.6668, 0.1174, 0.9148], ["O", 0.723, 0.8985, 0.4267], ["O", 0.8036, 0.2977, 0.7228], ["O", 0.8384, 0.7991, 0.6897], ["Ti", 0.5282, 0.6393, 0.127], ["Ti", 0.2988, 0.1893, 0.8769], ["P", 0.1684, 0.0471, 0.4002], ["Ti", 0.3163, 0.6632, 0.9329], ["O", 0.4584, 0.1235, 0.2478], ["O", 0.8775, 0.2696, 0.2576], ["O", 0.1076, 0.8602, 0.6838], ["O", 0.5708, 0.2333, 0.0589], ["O", 0.9369, 0.9, 0.2731], ["O", 0.3424, 0.3251, 0.8946], ["Ti", 0.5969, 0.7885, 0.3707], ["Ti", 0.0288, 0.2314, 0.2819], ["O", 0.2729, 0.1536, 0.7256], ["O", 0.2225, 0.0335, 0.285], ["Ti", 0.0517, 0.8031, 0.045], ["O", 0.244, 0.4994, 0.4694], ["Ti", 0.1397, 0.2627, 0.6833], ["Ti", 0.8105, 0.0485, 0.9423], ["O", 0.3403, 0.297, 0.3169], ["O", 0.7669, 0.3891, 0.009], ["O", 0.4486, 0.1222, 0.9133], ["O", 0.0587, 0.6329, 0.7307]]}, "run_times": ["r²SCAN and HSE06 on the channel's crystal in our DFT code (4 atoms): 11 s on 16 vCPUs (Intel Xeon).", "melt and quench of the insulator on the channel with PET-MAD, 10 runs (287 atoms): 786 to 1,757 s each on 16 vCPUs (AMD EPYC, Intel Xeon).", "r²SCAN relaxation of the stack in our DFT code, 10 runs (377 atoms): 444 to 1,062 s each on 16 vCPUs (AMD EPYC, Intel Xeon).", "melt, quench and vibrations of the glass with PET-MAD, on its energy's gradient, 6 runs (107 atoms): 3,587 to 3,817 s each on 4 vCPUs (AMD EPYC).", "r²SCAN relaxation of the glass in our DFT code, 6 runs (107 atoms): 147 to 732 s each on 16 vCPUs (AMD EPYC, Intel Xeon).", "levels of the glass in our DFT code, once with HSE06 and twice with dielectric-dependent PBE0, 6 runs (107 atoms): 307 to 681 s each on 16 vCPUs (AMD EPYC, Intel Xeon)."]}